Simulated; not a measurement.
{"formula": "CuNb2S4", "space_group": "P3m1", "property": "electric field gradients and quadrupole couplings", "method": {"name": "r²SCAN+rVV10", "program": "dft", "known_error": "In our tests on 74 crystals, none a known magnet or with a U, 83 quadrupole couplings lay typically 10% from the measured ones, but small ones can be far off, and in four salts with nearly degenerate d orbitals Fe's Mössbauer splittings were mostly 1.6 to 3 times too large."}, "notes": ["The gradients are for atoms at rest. Vzz is the tensor's principal value of largest size. A coupling is the size of eQVzz/h, for the isotope's tabulated quadrupole moment Q (Stone, IAEA, INDC(NDS)-0833, 2021). A site's number counts its element's sites in the structure's order."], "caution": "Some of these results are doubtful; see the notes after them.", "structure": {"cell": {"a": 3.367, "c": 12.651}, "sites": [["Cu", "1a", 0, 0, 0], ["Nb", "1a", 0, 0, 0.2254], ["Nb", "1b", "1/3", "2/3", 0.7044], ["S", "1a", 0, 0, 0.5852], ["S", "1a", 0, 0, 0.8277], ["S", "1b", "1/3", "2/3", 0.0985], ["S", "1b", "1/3", "2/3", 0.3455]], "relaxed_in": "r²SCAN+rVV10", "starting_structure": "a calculated one from the Materials Project"}, "values": {"sites": {"Cu": {"Vzz_1e21_V_per_m2": -4.26, "asymmetry": 0.0, "Vzz_axis": "along c (towards a neighbouring S)", "isotope": "63Cu", "quadrupole_coupling_size_MHz": 22.7, "highest_NQR_line_MHz": 11.3}, "Nb1": {"Vzz_1e21_V_per_m2": -1.45, "asymmetry": 0.0, "isotope": "93Nb", "quadrupole_coupling_size_MHz": 11.2, "highest_NQR_line_MHz": 1.87}, "Nb2": {"Vzz_1e21_V_per_m2": -4.75, "asymmetry": 0.0, "isotope": "93Nb", "quadrupole_coupling_size_MHz": 36.8, "highest_NQR_line_MHz": 6.13}, "S1": {"Vzz_1e21_V_per_m2": -2.35, "asymmetry": 0.0, "isotope": "33S", "quadrupole_coupling_size_MHz": 3.95, "highest_NQR_line_MHz": 1.97}, "S2": {"Vzz_1e21_V_per_m2": 1.19, "asymmetry": 0.0, "isotope": "33S", "quadrupole_coupling_size_MHz": 2.01, "highest_NQR_line_MHz": 1.0}, "S3": {"Vzz_1e21_V_per_m2": -0.72, "asymmetry": 0.0, "isotope": "33S", "quadrupole_coupling_size_MHz": 1.21, "highest_NQR_line_MHz": 0.605}, "S4": {"Vzz_1e21_V_per_m2": -3.87, "asymmetry": 0.0, "isotope": "33S", "quadrupole_coupling_size_MHz": 6.5, "highest_NQR_line_MHz": 3.25}}}, "ground_state": {"method": "r²SCAN+rVV10", "program": "dft", "energy_above_hull_meV_per_atom": 33, "magnetic_order": "ferromagnetic", "kind_of_order_is_decided_in_this_method": false}, "notes_on_the_results": {"notes": ["The run for the nuclei lost most of the crystal's weak moments, so its values aren't those of the magnetic state.", "By Löwdin's projections, Cu's d orbitals hold 9.74 electrons, and dxy + dx²−y² − (dxz + dyz)/2 − dz² is +0.07, with z along the axis of Vzz. These counts move charge from anions to cations, so they compare only between sites with like neighbours, and to about 0.03 electron. A positive imbalance makes Vzz more positive, but uneven p orbitals, which aren't counted, often outweigh it.", "At Nb1, Nb2, S1, S2, S3 and S4, a coarser mesh of k-points may change the gradient by up to a quarter, or by 0.04 × 10²¹ V/m² where it is small.", "The remaining notes are on the crystal's structure and ground state.", "The crystal lies 33 meV per atom above another structure of this formula, one from our own calculations in space group Cm.", "The magnetic order is undecided, since the lowest states are too close to rank with confidence. DFT often gives a metal weak moments that the real one lacks, so this one's may not be real."]}, "run_times": {"this_property": ["r²SCAN+rVV10 single point with electric field gradients, 2 runs (7 atoms, spin-polarised): 1.7 min (4,032 k-points) and 1.7 min (1,805 k-points) on 16 vCPUs (AMD EPYC).", "r²SCAN+rVV10 single point (7 atoms, 900 k-points, spin-polarised): 34 s on 16 vCPUs (AMD EPYC).", "Together these used 63 vCPU-minutes."]}}